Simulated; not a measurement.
{"formula": "CaNiSn2", "space_group": "Cmcm", "property": "surface energy and work function", "of": {"face": "(1 0 0)", "termination": "CaNiSn2, with CaNiSn2 at 2.10 Å beneath it as cut"}, "method": {"name": "r²SCAN on a slab", "program": "dft", "known_error": "In our r²SCAN tests, work functions were 0.2 eV too low on average and up to 0.7 (37 faces of 16 crystals), and five elements' mean surface energies within 21% of measurement; compounds' are untested."}, "notes": ["The slab has no spin, so any moment that Ni would take up at the face is left out.", "The surface stress is rough: in our test on one face of a metal, it went from 0.8 to 1.9 N/m with the mesh and the thickness.", "The cut breaks 19.4 Ca–Sn (3.19 to 3.51 Å), 9.7 Ni–Sn (2.66 Å), 4.9 Ca–Ni (3.34 Å) and 4.9 Sn–Sn (3.15 Å) bonds per nm², for the two new faces together.", "The slab is bare and stoichiometric. A learned potential (PET-OMat) chose its cut and starting positions, from which r²SCAN relaxed it. A reconstruction may have been missed, and no other thickness was tried.", "The values leave out spin–orbit coupling."], "values": {"surface_energy_J_per_m2": 0.96, "work_function_eV": 3.97, "tensile_surface_stress_averaged_over_directions_N_per_m": 1.6, "outer_atoms_move_out_from_slab_middle_A": {"Ca": -0.03, "Ni": -0.22, "Sn": 0.18}}, "structure": {"cell": {"a": 4.209, "b": 11.281, "c": 7.31}, "sites": [["Ca", "4c", 0, 0.0598, 0.25], ["Ni", "4c", 0, 0.7902, 0.25], ["Sn", "8f", 0, 0.3492, 0.0467]], "relaxed_in": "r²SCAN", "starting_structure": "a guess, made by putting other elements into another crystal's structure, and relaxing or resizing it with learned potentials", "slab": {"atoms": 40, "thickness_A": 10.5, "surface_cell": {"a": 7.31, "b": 11.28, "gamma": 90.0}}}, "ground_state": {"method": "r²SCAN", "program": "dft", "energy_above_hull_meV_per_atom": 7, "magnetic_order": "none"}, "run_times": {"this_property": ["The learned potential PET-OMat, first guess at the structure, which DFT may not use (8 atoms): 8 s on 4 vCPUs (Intel Xeon).", "The learned potential PET-OMat, screening and relaxations of candidate slabs, 3 runs (at most 112 atoms): from 27 s (1 face) to 2.1 min (14 faces) on 16 vCPUs, summing to 3.0 min.", "r²SCAN relaxation in a fixed cell, 3 runs (cell with vacuum): from 15 s (16 atoms, 81 k-points, 4 steps) to 35 s (40 atoms, 20 k-points, 5 steps) on 16 vCPUs (AMD EPYC), summing to 81 s.", "r²SCAN single point, 6 runs: from 14 s (8 atoms, 1,521 k-points) to 44 s (8 atoms, 1,240 k-points) on 16 vCPUs (AMD EPYC), summing to 2.8 min.", "Together these used 1.9 vCPU-hours.", "These runs were for 3 cuts of its faces together."]}}